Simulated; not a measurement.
{"formula": "Pb2(SeO4)F2", "space_group": "C2/c", "property": "Seebeck coefficient against doping and temperature", "of": {"carriers": "holes"}, "method": {"name": "Boltzmann equation at a constant relaxation time, on HSE06's bands with spin–orbit coupling, as our own script fitted them to its levels and r²SCAN's", "program": "The DFT code and BoltzTraP2 26.3.1", "known_error": "In our only tests with gaps over 1 eV in r²SCAN, on three oxides and TiCoSb, whose gaps reach 2.2 eV, it fell short of all 14 measured coefficients, typically by a third. Our checks add no k-points between the lines that a note describes, so a value can occasionally be off by several times what they show, above all where many bands cross near an edge, as in a supercell."}, "notes": ["Each mass is that of one parabolic band with as many holes and the same conductivity or Seebeck coefficient.", "While one sign of carrier conducts, the coefficient depends on how the relaxation time changes with energy, and not on its length. The second set of values has scattering in proportion to the density of states, which in doped crystals missed measurements by more, nearly always falling short, and sometimes had the wrong sign.", "The highest power factor is sought among the dopings of 10¹⁷ to 10²¹ per cm³ that give the coefficient the carriers' own sign, and leave the Fermi level within 0.5 eV of the gap.", "Doping only moves the Fermi level in the static crystal's bands, which is crude at 10²¹ per cm³. Phonon drag and polarons are left out, and whether the crystal can be so doped or so heated isn't calculated.", "The remaining notes are on the crystal's structure and ground state.", "The gap in r²SCAN is typically 20 to 30% too narrow, by our tests.", "With spin–orbit coupling a gap in r²SCAN is usually too narrow, so it needn't be nearer the real one than the gap without."], "caution": "Some of these results are doubtful; see the notes after them.", "structure": {"cell": {"a": 14.172, "b": 4.613, "c": 8.825, "beta": 108.74}, "sites": [["Pb", "8f", 0.1606, 0.0108, 0.0781], ["Se", "4e", 0, 0.4592, 0.25], ["O", "8f", 0.0072, 0.2448, 0.4043], ["O", "8f", 0.1016, 0.3431, 0.7922], ["F", "8f", 0.2472, 0.4508, 0.6198]], "relaxed_in": "r²SCAN", "starting_structure": "a calculated one from the Open Quantum Materials Database"}, "values": {"net_doping_per_cm3": [1e+18, 1e+19, 1e+20, 1e+21], "seebeck_coefficient_microvolt_per_K": {"300 K": [594, 395, 198, 37], "600 K": [653, 455, 256, 73], "900 K": [688, 490, 292, 101]}, "seebeck_coefficient_with_scattering_by_density_of_states_microvolt_per_K": {"300 K": [589, 391, 193, 29], "600 K": [644, 446, 247, 57], "900 K": [673, 475, 276, 79]}, "seebeck_coefficient_by_axis_microvolt_per_K": {"best conducting": {"300 K": [593, 395, 197, 37], "600 K": [652, 454, 256, 71], "900 K": [686, 487, 289, 96]}, "second": {"300 K": [593, 395, 197, 37], "600 K": [652, 454, 256, 71], "900 K": [687, 488, 290, 99]}, "third": {"300 K": [null, null, null, null], "600 K": [null, null, null, null], "900 K": [null, null, null, null]}}, "conductivity_over_relaxation_time_1e18_per_ohm_m_s": {"300 K": [0.023, 0.23, 2.2, 20], "600 K": [0.022, 0.22, 2.1, 19], "900 K": [0.02, 0.2, 2.0, 18]}, "conductivity_over_relaxation_time_by_axis_1e18_per_ohm_m_s": {"best conducting": {"300 K": [0.037, 0.37, 3.7, 33], "600 K": [0.036, 0.36, 3.5, 31], "900 K": [0.033, 0.33, 3.3, 29]}, "second": {"300 K": [0.03, 0.3, 3.0, 26], "600 K": [0.029, 0.29, 2.8, 25], "900 K": [0.027, 0.27, 2.7, 24]}, "third": {"300 K": [null, null, null, null], "600 K": [null, null, null, null], "900 K": [null, null, null, null]}}, "fermi_level_below_the_valence_band_top_eV": {"300 K": [-0.12, -0.06, 0.0, 0.18], "600 K": [-0.29, -0.17, -0.04, 0.18], "900 K": [-0.47, -0.29, -0.1, 0.16]}, "conductivity_mass_in_electron_masses": {"300 K": [1.2, 1.2, 1.3, 1.4], "600 K": [1.3, 1.3, 1.3, 1.5], "900 K": [1.4, 1.4, 1.4, 1.6]}, "seebeck_mass_in_electron_masses": {"300 K": [2.2, 2.2, 2.0, 1.3], "600 K": [1.7, 1.7, 1.7, 1.3], "900 K": [1.5, 1.5, 1.5, 1.2]}, "highest_power_factor_over_relaxation_time_1e10_W_per_m_K2_s": {"300 K": 9.0, "600 K": 17, "900 K": 24}, "doping_at_that_power_factor_per_cm3": {"300 K": 1e+20, "600 K": 3e+20, "900 K": 4e+20}, "seebeck_coefficient_at_that_power_factor_microvolt_per_K": {"300 K": 168, "600 K": 172, "900 K": 174}, "gap_of_these_bands_eV": 4.41}, "ground_state": {"method": "r²SCAN", "program": "dft", "energy_above_hull_meV_per_atom": 0, "magnetic_order": "none"}, "notes_on_the_results": {"notes": ["The bands are r²SCAN's, corrected by a fit to HSE06's own levels at 37 k-points. Near the edges the fit misses a point that is left out of it by about 2 meV, on average.", "The bands have a gap of 4.41 eV, against a gap of 3.50 eV in r²SCAN with spin–orbit coupling.", "Within 0.3 eV of their top, the valence bands have maxima at the zone-boundary point k = (0.5, 0.5, 0) (one valley). Here k is in the reciprocal axes of the conventional cell. Valleys with a barrier of under 15 meV between them count as one. Where two bands cross, the interpolation can make the crossing look like a valley.", "The sums count the calculated bands' states within 1.2 eV of the band edges, with BoltzTraP2's limit on the Fermi function's argument (fd._FD_XMAX) set to 60. For the second set, our script finds the mean squared velocity at each energy in bins of 0.005 meV, on up to eight randomly shifted k-meshes.", "BoltzTraP2 interpolated the bands from 3,690 k-points that symmetry leaves distinct, and misses further points near the edges by about 1 meV. The crystal's lattice planes lie up to 8.4 Å apart, so each k-point near a band edge was put on a line of 16 across the zone, at right angles to those planes. As a check, the sums were repeated with lines of half as many, and with a Fourier series that is smoother from one line to the next, each time with other random shifts. That changes the given tables of Seebeck coefficients and conductivities by 4% or less, with a coefficient's size taken as at least 86 μV/K and at most 500. Any that it changes by over 5%, or doesn't give, is null, as is an axis's coefficient wherever its conductivity is. So is any mass or power factor that rests on one, or itself changes by over 10%, or whose best doping isn't settled. The values along an axis are null wherever it conducts under 2% as well as the best, since the fit's errors of a few meV can exceed the bands' own dispersion along it.", "The values without an axis are for grains of all orientations side by side. In so low a symmetry the axes are the conductivity's principal ones, which are found anew at each doping and temperature. It can conduct under 5% as well along the third as it does at best, so the coefficient there is of little use."]}, "run_times": {"this_property": ["r²SCAN+SOC single point with band energies, 8 runs (18 atoms, 36 k-points): from 20 s (bands at 7 k-points) to 84 s (bands at 92 k-points) on 16 vCPUs (Intel Xeon), summing to 6.2 min.", "Gaussian-process model of a hybrid's correction to the bands, 3 runs: 1 s each on 4 vCPUs (AMD EPYC), summing to 3 s.", "HSE06+SOC single point with band energies, 3 runs (18 atoms, 16 k-points, light settings): from 3.2 min (bands at 9 k-points) to 5.0 min (bands at 12 k-points) on 16 vCPUs (Intel Xeon), summing to 12 min.", "r²SCAN+SOC single point with band energies, 36 runs (18 atoms, 36 k-points): from 30 s to 2.8 min (both of those: bands at 93 k-points) on 16 vCPUs (Intel Xeon), summing to 49 min.", "BoltzTraP2, band interpolation and Boltzmann transport, 3 runs (18 atoms, 8 bands): from 27 s (1,858 irreducible k-points) to 86 s (3,690 irreducible k-points) on 4 vCPUs (Intel Xeon), summing to 2.9 min.", "BoltzTraP2, band interpolation and search for valleys (18 atoms, 8 bands, 354 irreducible k-points): 2 s on 4 vCPUs (Intel Xeon).", "Together these used 18 vCPU-hours."]}}